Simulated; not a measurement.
{"formula": "Sc2Si2O7", "space_group": "Fd-3m", "property": "point defect", "of": {"defect": "P on Si's site"}, "method": {"name": "HSE06 supercell at one k-point, with the atoms held where r²SCAN left them after a search in PBEsol, and corrected for its size", "program": "VASP 6.6.1, with our DFT code for the band gap and the permittivities, and pydefect 0.10.1 for the correction", "known_error": "Twenty donors' levels were 0.13 eV from measured ones on average, but the eight deeper than 0.1 eV were 0.3 off and the worst 1.2."}, "notes": ["Charges from +1 to −1 were calculated, in a supercell of 88 atoms whose images lie 9.3 Å apart. There, at one mean-value k-point, away from Γ, VASP relaxed ten defect structures with PBEsol, and then, with r²SCAN, the best at each charge that the defect held. A relaxation stops, often at its first step in the second functional, once it is predicted to gain under 4 meV more in the first or 8 meV in the second, and that gain is counted. One that runs out of steps may have up to 50 meV left. The size correction (after Kumagai and Oba) uses a static permittivity of 23.", "Only the nearest neighbours are listed, so longer bonds may be left out.", "The remaining notes are on the crystal's structure and ground state.", "The measured crystal that matches it was made under high pressure, and may be only metastable at normal pressure.", "A real form can lie above another if it is made at high pressure or temperature. DFT can also misrank two forms, as r²SCAN puts rutile above anatase, and hcp Co above bcc.", "The gap in r²SCAN is typically 20 to 30% too narrow, by our tests."], "caution": "Some of these results are doubtful; see the notes after them.", "values": {"host_band_gap_eV": 5.67, "stable_charges": null, "transition_levels": [{"charges": "+1/0", "above_valence_band_eV": null, "below_conduction_band_eV": null}, {"charges": "0/-1", "above_valence_band_eV": null, "below_conduction_band_eV": null}]}, "structure": {"origin_choice": 2, "cell": {"a": 9.286}, "sites": [["Sc", "16c", 0, 0, 0], ["Si", "16d", 0.5, 0.5, 0.5], ["O", "8a", 0.125, 0.125, 0.125], ["O", "48f", 0.4261, 0.125, 0.125]], "relaxed_in": "r²SCAN", "starting_structure": "a measured one from the Crystallography Open Database"}, "ground_state": {"method": "r²SCAN", "program": "our DFT code", "energy_above_hull_meV_per_atom": 68, "magnetic_order": "none"}, "notes_on_the_results": {"notes": ["VASP then ran HSE06 on three of the defect's structures and on the perfect cell, with the atoms held. Those are the states that were stable in r²SCAN or might become so, and the hybrid hasn't tested any other charge. The valence-band top is the perfect cell's highest level, moved by r²SCAN's step from its k-point to the true top, and the gap of 5.7 eV is HSE06's by our DFT code.", "The study in r²SCAN has these doubts. An electron traps itself beside it by 0.71 eV, and in the perfect crystal by 0.60 eV, so the defect hardly binds it, and the energy and levels at a charge of 0 aren't counted. The hybrid ran only on its structures, so a level beside a charge of 0 isn't settled here either.", "As the Fermi level rises through the gap, the defect's charge seems to go from +1 to 0, then −1. (+1/0) isn't settled: at a charge of 0, the study in r²SCAN, with self-interaction taken out, traps its electron, and the hybrid binds it less than that study does, and by under 0.6 eV if at all, on a structure from that study. Whatever that state's energy, the charges +1 and −1 cross 5.47 eV above the valence-band top and 0.21 eV below the conduction-band bottom, so the donor level is at least that deep. (0/−1) isn't settled: at a charge of 0, the study in r²SCAN, with self-interaction taken out, traps its electron, and the hybrid binds it less than that study does, and by under 0.6 eV if at all, on a structure from that study. The charge of −1 may not be stable at all, since the state at a charge of 0 may lie lower.", "Counting from the valence-band top, the study from r²SCAN's energies, in the same gap, has (+1/0) at 4.96 eV. That study's energy at a charge of 0 isn't plain r²SCAN's, whose self-interaction tends to spread a carrier. The trapped electron's energy is taken from its orbital, as calculated in the same structure without that carrier. Not all of that study's levels are settled.", "At a charge of +1, it has 6 O at 1.72 Å, where Si had 6 O at 1.78 Å. At a charge of −1, it has 3 O at 1.71 Å, where Si had 6 O at 1.78 Å (of which 3 O are now 2.17 Å away).", "With self-interaction taken out, the study in r²SCAN traps an electron 0.71 eV from the conduction-band bottom, at a charge of 0. Methods can differ by half an eV or more on such a carrier, even on one structure.", "These further numbers aren't settled. A state at a charge of 0 isn't counted, since a carrier is bound less than in r²SCAN with its self-interaction taken out. If it is counted, then by HSE06's own states, at +1, 0 and −1, (+1/0) lies 0.25 eV below the conduction-band bottom, and (0/−1) lies 0.17 eV below the conduction-band bottom.", "No starting structure put a second electron into the first one's distortion, so a state with two may lie lower than any here, which would deepen its level or add one.", "HSE06 often makes so wide a gap too narrow, by a few tenths of an eV or, in the widest, by over 2 eV, so levels may lie further from one edge or both than is given, and one just inside the true gap may be missed.", "The remaining notes are on the crystal's structure and ground state.", "The crystal lies 68 meV per atom above another structure of this formula, a measured one (COD 1528085) in space group C2/m."]}, "run_times": {"this_property": ["Our DFT code, r²SCAN single point (22 atoms, 4×4×4 k-mesh): 7 s on 4 vCPUs (AMD EPYC).", "Our DFT code, HSE06 single point with band energies (22 atoms, 3×3×3 k-mesh, bands at 3 k-points): 28 s on 16 vCPUs (AMD EPYC).", "Our DFT code, r²SCAN single point with band energies (22 atoms, 5×5×5 k-mesh, bands at 4 k-points): 4 s on 4 vCPUs (Intel Xeon 6975P-C).", "Our DFT code, r²SCAN DFPT Γ-point phonons, permittivity and Born charges with their ground state (22 atoms, 4×4×4 k-mesh, further k-points of its own for the field's response): 33 s on 16 vCPUs (AMD EPYC).", "pydefect, finite-size charge corrections, 15 runs: 2 to 3 s each on 4 vCPUs (AMD EPYC), summing to 34 s.", "Its runs, timed or not, include those on the perfect crystal, and the semilocal search for the defect's structures."]}}